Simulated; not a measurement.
{"material": "amorphous Si₀.₇Sc₀.₃O₁.₈₅ on Si", "family": "amorphous insulators on silicon, germanium and other cubic channels", "design": {"channel": "Si", "host": "Si", "guest": "Sc", "share": 0.3, "nitrogen": 0}, "what": "one periodic stack of amorphous Si₀.₇Sc₀.₃O₁.₈₅ and Si(001), with two interfaces", "formula": "Sc14O101Si120", "method": "A stack is periodic, with two abrupt interfaces on Si(001), and has no native oxide, interlayer, hydrogen or fixed charge. The insulator has just enough extra anions to take the electrons of the faces' cut bonds. The insulator was melted and quenched between the faces by the learned potential PET-MAD, with every mass set to 25 u, under restraints that keep the channel whole, its back bonds free of anions, the anions apart and the film unpolarised. Then r²SCAN relaxed it for up to about eight steps at one k-point, with the channel's inner planes held, and lined up the two sides by the potentials at their atoms. The insulator's edges are medians over 6 cells of the glass alone, which PET-MAD quenched and r²SCAN relaxed. They are from PBE0 with 1/ε∞ of exact exchange, in one snapshot of PET-MAD's zero-point and 300 K vibrations. The channel's edges are HSE06's at r²SCAN's lattice, with the valence edge raised as spin–orbit coupling raises r²SCAN's. The code is our DFT code, but for the channel's lattice and spin–orbit shift and the glass's ε∞, which are VASP's.", "check_against_measurements": {"summary": "This method failed its check, against internal photoemission from one group on 12 channels and photoemission from seven groups on silicon. Between channels, a change in the insulator's conduction edge over the channel's valence edge was 0.68 eV off (root mean square), where 0.5 was allowed and predicting no change gives 0.70. A change of insulator was 0.69 eV off for electrons, against 0.64, and 0.87 for holes, against 0.92. Without silica, both were about twice as far off as predicting no change. Against internal photoemission, the conduction edges of insulators other than silica lay 0.5 eV too low on silicon, on average, and 0.5 eV too high on germanium. Barriers for holes were 0.7 eV too high on average, and Al₂O₃'s and HfO₂'s on silicon 0.9 to 2.3 eV too high. Nine of the alloy channels weren't compared, SiGe among them. The channel's gap, which the barrier for electrons subtracts, is unchecked, as are the density, the permittivity and the bonds.", "properties": {}}, "caveats": ["The potential feels no long-range field, and it sets where the ions near the interface end up, and so the interface's dipole. Melting eight pairs again in r²SCAN moved their mean barriers by up to 0.7 eV, and the standard errors leave that out.", "A stack has a gap if r²SCAN gives it over 0.3 eV at its one k-point. The others are averaged in, and the mean is unsound if they are the majority.", "By our own rule, a cell is partly crystallised if its cations' strongest Bragg peak is over half a perfect crystal's. Glassy ones have 0.15 to 0.4 of it, and some lie between.", "The hybrid's gaps of these glasses can miss those of real films by about 2 eV either way. Silica's is 9.9 eV against a measured 8.9 (Afanas'ev and Stesmans, 2000)."], "against_photoemission": "This very pair wasn't compared. In the check's SiO₂ on Si, the insulator's conduction edge over the channel's valence edge is 0.11 eV below the median of 3 series of measurements (whose values span 0.2 eV), and the barrier for holes is 1.13 eV above the median of 5 series of measurements (whose values span 0.5 eV). This design may miss by another amount.", "this_stack": {"electron_barrier_ev": 1.954, "hole_barrier_ev": 5.184, "r2scan_gap_at_one_k_point_ev": 0.296}, "mean_of_all_stacks": {"electron_barrier_ev": 2.413, "hole_barrier_ev": 4.725, "percent_with_a_gap": 80.0}, "partly_crystallised": false, "strongest_bragg_peak_of_the_cations": 0.223, "mean_atom_of_the_channel_faces": {"bonds_to_insulator_anions": 2.0, "bonds_to_insulator_cations": 0.0, "bonds_along_the_face": 0.0, "share_with_under_four_bonds": 0.062}, "largest_force_left_ev_angstrom": 0.153, "quench_ps": 13.8, "structure_from_learned_potential": {"lattice_angstrom": [[10.88, 0.0, 0.0], [0.0, 10.88, 0.0], [0.0, 0.0, 33.377]], "sites_fractional": [["Si", 0.9688, 0.986, 0.408], ["Si", 0.2962, 0.2476, 0.4287], ["Si", 0.0224, 0.4891, 0.3951], ["Si", 0.3007, 0.7779, 0.4115], ["Si", 0.4938, 0.9891, 0.3976], ["Si", 0.6938, 0.1956, 0.4103], ["Si", 0.4748, 0.471, 0.4056], ["Si", 0.7784, 0.7615, 0.4097], ["Si", 0.1461, 0.3518, 0.3643], ["Si", 0.3601, 0.1315, 0.3687], ["Si", 0.131, 0.8764, 0.3738], ["Si", 0.3768, 0.6244, 0.367], ["Si", 0.6175, 0.3597, 0.3683], ["Si", 0.8606, 0.1221, 0.3673], ["Si", 0.6308, 0.86, 0.3652], ["Si", 0.8776, 0.6199, 0.3665], ["Si", 0.9944, 0.2481, 0.3268], ["Si", 0.2436, 0.9994, 0.3278], ["Si", 0.0059, 0.7523, 0.3281], ["Si", 0.2479, 0.5015, 0.3255], ["Si", 0.4928, 0.2454, 0.3259], ["Si", 0.7468, 0.9956, 0.3249], ["Si", 0.5, 0.7439, 0.325], ["Si", 0.7458, 0.4932, 0.3278], ["Si", 0.125, 0.125, 0.2852], ["Si", 0.375, 0.375, 0.2852], ["Si", 0.125, 0.625, 0.2852], ["Si", 0.375, 0.875, 0.2852], ["Si", 0.625, 0.125, 0.2852], ["Si", 0.875, 0.375, 0.2852], ["Si", 0.625, 0.625, 0.2852], ["Si", 0.875, 0.875, 0.2852], ["Si", 0.0, 0.0, 0.2445], ["Si", 0.25, 0.25, 0.2445], ["Si", 0.0, 0.5, 0.2445], ["Si", 0.25, 0.75, 0.2445], ["Si", 0.5, 0.0, 0.2445], ["Si", 0.75, 0.25, 0.2445], ["Si", 0.5, 0.5, 0.2445], ["Si", 0.75, 0.75, 0.2445], ["Si", 0.125, 0.375, 0.2037], ["Si", 0.375, 0.125, 0.2037], ["Si", 0.125, 0.875, 0.2037], ["Si", 0.375, 0.625, 0.2037], ["Si", 0.625, 0.375, 0.2037], ["Si", 0.875, 0.125, 0.2037], ["Si", 0.625, 0.875, 0.2037], ["Si", 0.875, 0.625, 0.2037], ["Si", 0.0, 0.25, 0.163], ["Si", 0.25, 0.0, 0.163], ["Si", 0.0, 0.75, 0.163], ["Si", 0.25, 0.5, 0.163], ["Si", 0.5, 0.25, 0.163], ["Si", 0.75, 0.0, 0.163], ["Si", 0.5, 0.75, 0.163], ["Si", 0.75, 0.5, 0.163], ["Si", 0.125, 0.125, 0.1222], ["Si", 0.375, 0.375, 0.1222], ["Si", 0.125, 0.625, 0.1222], ["Si", 0.375, 0.875, 0.1222], ["Si", 0.625, 0.125, 0.1222], ["Si", 0.875, 0.375, 0.1222], ["Si", 0.625, 0.625, 0.1222], ["Si", 0.875, 0.875, 0.1222], ["Si", 0.0022, 0.0018, 0.0807], ["Si", 0.253, 0.2457, 0.0819], ["Si", 0.005, 0.4998, 0.0808], ["Si", 0.25, 0.748, 0.0817], ["Si", 0.5079, 0.9963, 0.0823], ["Si", 0.752, 0.2496, 0.0801], ["Si", 0.5066, 0.4994, 0.0797], ["Si", 0.7553, 0.7442, 0.0803], ["Si", 0.1311, 0.3719, 0.041], ["Si", 0.391, 0.1284, 0.0429], ["Si", 0.1335, 0.8789, 0.0408], ["Si", 0.3774, 0.628, 0.0408], ["Si", 0.6413, 0.3815, 0.0369], ["Si", 0.8775, 0.1252, 0.0387], ["Si", 0.6331, 0.8738, 0.0405], ["Si", 0.8896, 0.6277, 0.0377], ["Si", 0.9901, 0.2671, 0.9993], ["Si", 0.2873, 0.9835, 0.0047], ["Si", 0.9916, 0.7822, 0.9976], ["Si", 0.2799, 0.4756, 0.0023], ["Si", 0.4942, 0.2703, 0.0001], ["Si", 0.773, 0.9791, 0.998], ["Si", 0.487, 0.7699, 0.0012], ["Si", 0.7942, 0.4844, 0.9943], ["Si", 0.633, 0.9289, 0.62], ["O", 0.7289, 0.3193, 0.788], ["O", 0.7672, 0.5502, 0.9524], ["Si", 0.0702, 0.0108, 0.8713], ["Si", 0.5082, 0.4343, 0.6381], ["Si", 0.0167, 0.2221, 0.6393], ["O", 0.9102, 0.3075, 0.6552], ["Si", 0.8181, 0.0826, 0.8577], ["Sc", 0.7751, 0.3471, 0.8435], ["O", 0.7951, 0.2631, 0.5279], ["O", 0.2329, 0.0475, 0.9647], ["Si", 0.8865, 0.5659, 0.6099], ["O", 0.9214, 0.4453, 0.8666], ["O", 0.3505, 0.0927, 0.6593], ["Si", 0.0272, 0.5163, 0.4919], ["O", 0.2837, 0.2475, 0.5503], ["Si", 0.6724, 0.2493, 0.5019], ["O", 0.9348, 0.9455, 0.7142], ["Sc", 0.603, 0.1, 0.9197], ["O", 0.6817, 0.4805, 0.8691], ["Si", 0.061, 0.5003, 0.8656], ["O", 0.2956, 0.7668, 0.5273], ["Sc", 0.3183, 0.1947, 0.6066], ["Si", 0.3716, 0.5924, 0.6116], ["O", 0.3475, 0.1886, 0.4712], ["Si", 0.2857, 0.65, 0.4984], ["Sc", 0.4239, 0.8108, 0.9189], ["O", 0.5994, 0.9044, 0.7265], ["O", 0.5708, 0.3607, 0.5035], ["O", 0.0144, 0.6545, 0.7153], ["O", 0.09, 0.0479, 0.8243], ["Si", 0.1403, 0.4534, 0.6261], ["O", 0.862, 0.5715, 0.6574], ["O", 0.3954, 0.4555, 0.8977], ["O", 0.9007, 0.8605, 0.7989], ["Sc", 0.8031, 0.8702, 0.7474], ["O", 0.2321, 0.0116, 0.5903], ["O", 0.7988, 0.4798, 0.5838], ["Sc", 0.0318, 0.2087, 0.4764], ["Si", 0.3264, 0.0052, 0.6974], ["O", 0.1085, 0.5191, 0.82], ["O", 0.3856, 0.8806, 0.9858], ["O", 0.2834, 0.3662, 0.7917], ["O", 0.5007, 0.9684, 0.8941], ["O", 0.0106, 0.3789, 0.511], ["O", 0.5075, 0.6823, 0.7135], ["Sc", 0.0748, 0.0423, 0.5645], ["O", 0.7454, 0.7118, 0.454], ["O", 0.156, 0.5763, 0.5059], ["Si", 0.1138, 0.7494, 0.91], ["O", 0.3674, 0.3787, 0.4229], ["O", 0.7771, 0.7803, 0.5305], ["O", 0.4039, 0.556, 0.5052], ["O", 0.5484, 0.5247, 0.4443], ["Si", 0.7949, 0.8246, 0.8298], ["O", 0.6099, 0.1211, 0.5184], ["O", 0.5874, 0.818, 0.6497], ["Si", 0.1798, 0.1598, 0.9385], ["O", 0.0533, 0.2078, 0.9591], ["Sc", 0.5254, 0.1718, 0.6725], ["O", 0.1512, 0.2643, 0.4388], ["O", 0.4015, 0.8891, 0.4216], ["Si", 0.5247, 0.9983, 0.7583], ["O", 0.5276, 0.72, 0.958], ["O", 0.2765, 0.6993, 0.4521], ["O", 0.811, 0.7313, 0.866], ["O", 0.6301, 0.0526, 0.646], ["O", 0.082, 0.8676, 0.8817], ["O", 0.9858, 0.1856, 0.5924], ["Sc", 0.3425, 0.8742, 0.5704], ["O", 0.0592, 0.2917, 0.8051], ["O", 0.8761, 0.148, 0.8175], ["O", 0.6363, 0.0882, 0.7728], ["O", 0.0432, 0.6303, 0.8891], ["O", 0.9796, 0.0631, 0.4489], ["O", 0.6399, 0.4204, 0.6553], ["Si", 0.8542, 0.8223, 0.57], ["O", 0.933, 0.0512, 0.8858], ["O", 0.2312, 0.5, 0.9567], ["O", 0.5921, 0.0858, 0.4198], ["O", 0.9075, 0.7019, 0.5928], ["O", 0.0289, 0.5054, 0.4431], ["O", 0.8786, 0.8691, 0.4168], ["Si", 0.5252, 0.8166, 0.6939], ["O", 0.3619, 0.7345, 0.608], ["O", 0.1387, 0.5079, 0.6698], ["O", 0.1498, 0.3023, 0.6304], ["O", 0.9038, 0.5949, 0.5024], ["Sc", 0.5464, 0.879, 0.8403], ["O", 0.8917, 0.3715, 0.9844], ["O", 0.1552, 0.4124, 0.8883], ["O", 0.7146, 0.023, 0.9565], ["O", 0.4891, 0.5109, 0.5962], ["Si", 0.5179, 0.0763, 0.5531], ["O", 0.7631, 0.8952, 0.6005], ["O", 0.4915, 0.1719, 0.5878], ["O", 0.5395, 0.9426, 0.5785], ["O", 0.6535, 0.5832, 0.5115], ["Si", 0.2724, 0.4126, 0.9187], ["O", 0.4334, 0.0743, 0.7267], ["Si", 0.0455, 0.0391, 0.7125], ["Si", 0.5408, 0.5049, 0.4927], ["Sc", 0.9031, 0.3478, 0.5632], ["Sc", 0.8151, 0.5799, 0.8965], ["O", 0.4248, 0.4574, 0.7326], ["Si", 0.871, 0.6159, 0.7052], ["Si", 0.7714, 0.6663, 0.4997], ["O", 0.3858, 0.8706, 0.6903], ["O", 0.1484, 0.1019, 0.5104], ["Si", 0.142, 0.4063, 0.7901], ["O", 0.3944, 0.3812, 0.9957], ["Si", 0.3989, 0.5836, 0.7099], ["O", 0.7248, 0.1857, 0.8757], ["O", 0.1144, 0.4505, 0.7448], ["O", 0.4955, 0.2778, 0.7769], ["O", 0.6746, 0.8031, 0.8017], ["O", 0.2582, 0.7427, 0.9136], ["Si", 0.4213, 0.4061, 0.7794], ["O", 0.7385, 0.9579, 0.8516], ["O", 0.7839, 0.7288, 0.7141], ["Si", 0.1305, 0.5642, 0.7145], ["O", 0.2628, 0.6337, 0.72], ["O", 0.0175, 0.4855, 0.6009], ["O", 0.3894, 0.0362, 0.5291], ["O", 0.19, 0.992, 0.7147], ["O", 0.4096, 0.5458, 0.6606], ["O", 0.492, 0.7304, 0.8689], ["O", 0.0275, 0.1323, 0.7506], ["O", 0.5312, 0.2127, 0.9577], ["O", 0.0488, 0.1116, 0.6689], ["O", 0.1627, 0.0994, 0.895], ["O", 0.8336, 0.4906, 0.7275], ["O", 0.9661, 0.9084, 0.5575], ["O", 0.727, 0.2401, 0.4559], ["O", 0.4508, 0.9372, 0.7935], ["Si", 0.6332, 0.2383, 0.764], ["Sc", 0.508, 0.5478, 0.8638], ["Si", 0.0169, 0.1504, 0.7983], ["O", 0.2767, 0.2697, 0.9339], ["Si", 0.293, 0.15, 0.5147], ["O", 0.6501, 0.2468, 0.7149], ["O", 0.0467, 0.7501, 0.9537], ["O", 0.2521, 0.5108, 0.6008], ["Sc", 0.7773, 0.3712, 0.6897], ["O", 0.4275, 0.3129, 0.645], ["O", 0.8814, 0.8793, 0.9883], ["O", 0.475, 0.5068, 0.8084]]}, "structure_after_r2scan": {"lattice_angstrom": [[10.88, 0.0, 0.0], [0.0, 10.88, 0.0], [0.0, 0.0, 33.377]], "sites_fractional": [["Si", 0.9626, 0.9868, 0.4095], ["Si", 0.3028, 0.2389, 0.4252], ["Si", 0.0123, 0.4772, 0.3979], ["Si", 0.2947, 0.781, 0.4097], ["Si", 0.4954, 0.9844, 0.3978], ["Si", 0.6885, 0.1954, 0.4113], ["Si", 0.4698, 0.4706, 0.4034], ["Si", 0.7764, 0.7627, 0.4102], ["Si", 0.141, 0.3551, 0.3625], ["Si", 0.3662, 0.1252, 0.3675], ["Si", 0.1271, 0.8808, 0.3742], ["Si", 0.3719, 0.6252, 0.3662], ["Si", 0.6176, 0.3599, 0.3686], ["Si", 0.856, 0.121, 0.3684], ["Si", 0.632, 0.8573, 0.3652], ["Si", 0.8811, 0.6216, 0.369], ["Si", 0.9906, 0.2448, 0.3268], ["Si", 0.2427, 0.9989, 0.3274], ["Si", 0.0061, 0.7529, 0.3285], ["Si", 0.2456, 0.5017, 0.3245], ["Si", 0.4938, 0.2454, 0.3255], ["Si", 0.7451, 0.9949, 0.3249], ["Si", 0.4994, 0.7432, 0.3249], ["Si", 0.7481, 0.4934, 0.3284], ["Si", 0.125, 0.125, 0.2852], ["Si", 0.375, 0.375, 0.2852], ["Si", 0.125, 0.625, 0.2852], ["Si", 0.375, 0.875, 0.2852], ["Si", 0.625, 0.125, 0.2852], ["Si", 0.875, 0.375, 0.2852], ["Si", 0.625, 0.625, 0.2852], ["Si", 0.875, 0.875, 0.2852], ["Si", 0.0, 0.0, 0.2445], ["Si", 0.25, 0.25, 0.2445], ["Si", 0.0, 0.5, 0.2445], ["Si", 0.25, 0.75, 0.2445], ["Si", 0.5, 0.0, 0.2445], ["Si", 0.75, 0.25, 0.2445], ["Si", 0.5, 0.5, 0.2445], ["Si", 0.75, 0.75, 0.2445], ["Si", 0.125, 0.375, 0.2037], ["Si", 0.375, 0.125, 0.2037], ["Si", 0.125, 0.875, 0.2037], ["Si", 0.375, 0.625, 0.2037], ["Si", 0.625, 0.375, 0.2037], ["Si", 0.875, 0.125, 0.2037], ["Si", 0.625, 0.875, 0.2037], ["Si", 0.875, 0.625, 0.2037], ["Si", 0.0, 0.25, 0.163], ["Si", 0.25, 0.0, 0.163], ["Si", 0.0, 0.75, 0.163], ["Si", 0.25, 0.5, 0.163], ["Si", 0.5, 0.25, 0.163], ["Si", 0.75, 0.0, 0.163], ["Si", 0.5, 0.75, 0.163], ["Si", 0.75, 0.5, 0.163], ["Si", 0.125, 0.125, 0.1222], ["Si", 0.375, 0.375, 0.1222], ["Si", 0.125, 0.625, 0.1222], ["Si", 0.375, 0.875, 0.1222], ["Si", 0.625, 0.125, 0.1222], ["Si", 0.875, 0.375, 0.1222], ["Si", 0.625, 0.625, 0.1222], ["Si", 0.875, 0.875, 0.1222], ["Si", 0.0006, 0.0025, 0.081], ["Si", 0.252, 0.2462, 0.0821], ["Si", 0.0037, 0.5003, 0.0811], ["Si", 0.2489, 0.7492, 0.0817], ["Si", 0.5064, 0.9968, 0.0823], ["Si", 0.7503, 0.2509, 0.0805], ["Si", 0.5051, 0.5, 0.0799], ["Si", 0.7536, 0.7451, 0.0803], ["Si", 0.1289, 0.3717, 0.0414], ["Si", 0.3881, 0.1281, 0.0429], ["Si", 0.1301, 0.8793, 0.0408], ["Si", 0.3747, 0.6277, 0.0407], ["Si", 0.6382, 0.3816, 0.037], ["Si", 0.8736, 0.1248, 0.0394], ["Si", 0.6292, 0.8729, 0.0403], ["Si", 0.8866, 0.6272, 0.038], ["Si", 0.9859, 0.2666, 0.0011], ["Si", 0.2837, 0.984, 0.0049], ["Si", 0.9858, 0.783, 0.9988], ["Si", 0.277, 0.475, 0.0029], ["Si", 0.4907, 0.2706, 0.0008], ["Si", 0.7683, 0.98, 0.9989], ["Si", 0.4831, 0.7689, 0.0009], ["Si", 0.791, 0.4832, 0.9954], ["Si", 0.619, 0.9286, 0.6181], ["O", 0.7112, 0.3217, 0.7862], ["O", 0.7623, 0.5466, 0.9526], ["Si", 0.0556, 0.0149, 0.8721], ["Si", 0.4726, 0.4288, 0.6301], ["Si", 0.9913, 0.2152, 0.6329], ["O", 0.8767, 0.305, 0.6405], ["Si", 0.8044, 0.0878, 0.8559], ["Sc", 0.7534, 0.3536, 0.842], ["O", 0.7543, 0.277, 0.5332], ["O", 0.2332, 0.0475, 0.964], ["Si", 0.862, 0.5732, 0.6084], ["O", 0.9007, 0.4525, 0.8652], ["O", 0.3378, 0.0954, 0.6546], ["Si", 0.9976, 0.4982, 0.4919], ["O", 0.2821, 0.2507, 0.5459], ["Si", 0.6466, 0.2541, 0.5018], ["O", 0.9208, 0.9471, 0.7127], ["Sc", 0.5965, 0.1, 0.9205], ["O", 0.6598, 0.4848, 0.8682], ["Si", 0.0427, 0.5021, 0.8674], ["O", 0.2612, 0.756, 0.5278], ["Sc", 0.2901, 0.1909, 0.6017], ["Si", 0.3484, 0.6014, 0.6086], ["O", 0.3516, 0.1776, 0.4683], ["Si", 0.2577, 0.6464, 0.4951], ["Sc", 0.4135, 0.8121, 0.9189], ["O", 0.5816, 0.9033, 0.7246], ["O", 0.5405, 0.3605, 0.5012], ["O", 0.9946, 0.6468, 0.7077], ["O", 0.0769, 0.0497, 0.8247], ["Si", 0.1171, 0.4518, 0.6246], ["O", 0.8201, 0.5681, 0.6553], ["O", 0.3679, 0.4603, 0.893], ["O", 0.8857, 0.8595, 0.7965], ["Sc", 0.7862, 0.8719, 0.7461], ["O", 0.2059, 0.0098, 0.5863], ["O", 0.775, 0.492, 0.5813], ["Sc", 0.0258, 0.2252, 0.4706], ["Si", 0.3139, 0.0108, 0.6933], ["O", 0.1018, 0.5164, 0.823], ["O", 0.381, 0.8797, 0.9861], ["O", 0.2696, 0.3653, 0.7886], ["O", 0.4938, 0.9674, 0.8941], ["O", 0.9912, 0.3714, 0.518], ["O", 0.4867, 0.6842, 0.7106], ["Sc", 0.0548, 0.0362, 0.5558], ["O", 0.7283, 0.712, 0.4535], ["O", 0.1276, 0.5687, 0.4977], ["Si", 0.1006, 0.7528, 0.9103], ["O", 0.3693, 0.373, 0.422], ["O", 0.7552, 0.7686, 0.5312], ["O", 0.3772, 0.555, 0.5025], ["O", 0.5334, 0.5305, 0.4431], ["Si", 0.7798, 0.8277, 0.8281], ["O", 0.5891, 0.1229, 0.5183], ["O", 0.5767, 0.8164, 0.648], ["Si", 0.1731, 0.1594, 0.9393], ["O", 0.0477, 0.2035, 0.9611], ["Sc", 0.5122, 0.1856, 0.6603], ["O", 0.1589, 0.2551, 0.4366], ["O", 0.4002, 0.8868, 0.4218], ["Si", 0.5101, 0.0048, 0.7548], ["O", 0.52, 0.7207, 0.9568], ["O", 0.2586, 0.7073, 0.4508], ["O", 0.7923, 0.7336, 0.8641], ["O", 0.6176, 0.0508, 0.6449], ["O", 0.0624, 0.8717, 0.8829], ["O", 0.965, 0.1641, 0.588], ["Sc", 0.319, 0.8743, 0.5664], ["O", 0.047, 0.2919, 0.8049], ["O", 0.8623, 0.1483, 0.8149], ["O", 0.6266, 0.0928, 0.7664], ["O", 0.0286, 0.635, 0.889], ["O", 0.9695, 0.0712, 0.4495], ["O", 0.6009, 0.3794, 0.6448], ["Si", 0.836, 0.8217, 0.5678], ["O", 0.9184, 0.0605, 0.8848], ["O", 0.2259, 0.5025, 0.9576], ["O", 0.5904, 0.0823, 0.4211], ["O", 0.8892, 0.7115, 0.5957], ["O", 0.9847, 0.4398, 0.4458], ["O", 0.8752, 0.8694, 0.4215], ["Si", 0.5083, 0.8189, 0.6913], ["O", 0.3464, 0.7439, 0.6072], ["O", 0.12, 0.4767, 0.6714], ["O", 0.1201, 0.2997, 0.622], ["O", 0.8786, 0.5839, 0.5001], ["Sc", 0.5302, 0.8844, 0.8394], ["O", 0.8883, 0.3703, 0.9852], ["O", 0.1266, 0.4111, 0.8929], ["O", 0.7092, 0.0239, 0.9569], ["O", 0.459, 0.5149, 0.5904], ["Si", 0.5017, 0.0763, 0.5537], ["O", 0.749, 0.9028, 0.5974], ["O", 0.4768, 0.1692, 0.5901], ["O", 0.5229, 0.9417, 0.578], ["O", 0.627, 0.582, 0.5108], ["Si", 0.2541, 0.4142, 0.9189], ["O", 0.4169, 0.0769, 0.7233], ["Si", 0.03, 0.043, 0.7108], ["Si", 0.5152, 0.5055, 0.4905], ["Sc", 0.8724, 0.3449, 0.5669], ["Sc", 0.7929, 0.5836, 0.8964], ["O", 0.4049, 0.4598, 0.7289], ["Si", 0.8491, 0.6096, 0.703], ["Si", 0.7479, 0.6596, 0.4984], ["O", 0.3706, 0.8745, 0.6866], ["O", 0.1402, 0.109, 0.5065], ["Si", 0.1292, 0.408, 0.7911], ["O", 0.391, 0.3812, 0.995], ["Si", 0.3796, 0.5847, 0.7057], ["O", 0.7106, 0.1902, 0.8738], ["O", 0.0933, 0.4622, 0.7477], ["O", 0.4817, 0.2789, 0.7711], ["O", 0.6591, 0.8105, 0.7998], ["O", 0.2457, 0.7479, 0.9119], ["Si", 0.4066, 0.4059, 0.7754], ["O", 0.727, 0.9619, 0.8498], ["O", 0.7668, 0.7222, 0.7159], ["Si", 0.1111, 0.5575, 0.7118], ["O", 0.2413, 0.6329, 0.7135], ["O", 0.9928, 0.4952, 0.6027], ["O", 0.3733, 0.035, 0.5298], ["O", 0.1747, 0.9986, 0.7089], ["O", 0.3961, 0.5489, 0.6564], ["O", 0.476, 0.7331, 0.8669], ["O", 0.0184, 0.1305, 0.7504], ["O", 0.5258, 0.2144, 0.9576], ["O", 0.0204, 0.1271, 0.6696], ["O", 0.1504, 0.1003, 0.8957], ["O", 0.8169, 0.4779, 0.7223], ["O", 0.9487, 0.8992, 0.5514], ["O", 0.714, 0.2436, 0.4579], ["O", 0.4407, 0.9508, 0.7922], ["Si", 0.6215, 0.2433, 0.7587], ["Sc", 0.4855, 0.5507, 0.8607], ["Si", 0.0049, 0.1506, 0.7979], ["O", 0.2671, 0.2718, 0.9336], ["Si", 0.2848, 0.151, 0.5105], ["O", 0.6391, 0.2553, 0.7098], ["O", 0.04, 0.7502, 0.9546], ["O", 0.2234, 0.5252, 0.6014], ["Sc", 0.7543, 0.3749, 0.68], ["O", 0.3776, 0.3204, 0.6383], ["O", 0.8763, 0.88, 0.9885], ["O", 0.4612, 0.5057, 0.8047]]}, "definitions": "The barrier for holes is the channel's valence edge less the insulator's, and that for electrons is the insulator's conduction edge less the channel's. By our own rule, the glass's valence edge passes over one filled level for every 20 anions, which in oxides usually puts it 0.2 to 0.7 eV under the highest, and with nitrogen can put it further. Its conduction edge passes over up to as many empty levels that are spread over fewer than ten atoms.", "run_times": ["r²SCAN and HSE06 on the channel's crystal in our DFT code (8 atoms): 26 s on 16 vCPUs (Intel Xeon).", "melt, quench and vibrations of the glass with PET-MAD, 6 runs (114 atoms): 978 to 2,525 s each on 4 vCPUs (AMD EPYC, Intel Xeon).", "r²SCAN relaxation of the glass in our DFT code, 6 runs (114 atoms): 125 to 663 s each on 16 vCPUs (AMD EPYC, Intel Xeon).", "levels of the glass in our DFT code, once with HSE06 and twice with dielectric-dependent PBE0, 6 runs (114 atoms): 268 to 544 s each on 16 vCPUs (AMD EPYC, Intel Xeon).", "melt and quench of the insulator on the channel with PET-MAD, 10 runs (235 atoms): 844 to 1,925 s each on 16 vCPUs (AMD EPYC, Intel Xeon).", "r²SCAN relaxation of the stack in our DFT code, 10 runs (235 atoms): 101 to 236 s each on 16 vCPUs (AMD EPYC, Intel Xeon)."]}